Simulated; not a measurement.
{"formula": "BaAu2GeSe2S2", "space_group": "C2", "property": "Mössbauer parameters", "of": {"nucleus": "197Au"}, "method": {"name": "r²SCAN+rVV10", "program": "dft", "known_error": "Those of linear gold(I) were 11 to 38% too small, and those of square-planar gold(III) up to 1.9 mm/s off, most of all where the measured one is near zero."}, "notes": ["Spin–orbit coupling is left out, which can move the gradients at and beside Au. In our tests it moved some heavy elements' by next to nothing, and Bi's in Bi₂Se₃ by over half."], "caution": "The crystal's structure or ground state is in some doubt; see the notes after the results.", "structure": {"cell": {"a": 10.112, "b": 8.171, "c": 6.518, "beta": 129.05}, "sites": [["Ba", "2a", 0, 0, 0], ["Au", "2b", 0, 0.325, 0.5], ["Au", "2b", 0, 0.6818, 0.5], ["Ge", "2a", 0, 0.4899, 0], ["Se", "4c", 0.1812, 0.6623, 0.3743], ["S", "4c", 0.164, 0.3319, 0.96]], "relaxed_in": "r²SCAN+rVV10", "starting_structure": "a calculated one from the Open Quantum Materials Database"}, "values": {"sites": {"Au1": {"isomer_shift_mm_per_s": null, "quadrupole_splitting_mm_per_s": -4.57, "Vzz_1e21_V_per_m2": -43.0, "asymmetry": 0.04, "Vzz_axis": "towards a neighbouring S"}, "Au2": {"isomer_shift_mm_per_s": null, "quadrupole_splitting_mm_per_s": -4.42, "Vzz_1e21_V_per_m2": -41.7, "asymmetry": 0.08, "Vzz_axis": "towards a neighbouring Se"}}}, "ground_state": {"method": "r²SCAN+rVV10", "program": "dft", "energy_above_hull_meV_per_atom": 30, "magnetic_order": "none"}, "notes_on_the_results": {"notes": ["The parameters are for atoms at rest. Velocities are for the γ ray of 77.3 keV. The splitting has the sign of eQVzz, for the ground level's tabulated quadrupole moment Q of +547 mb (Stone, IAEA, INDC(NDS)-0833, 2021). A site's number counts its element's sites in the structure's order.", "At Au1 the isomer shift comes out as +1.48 mm/s.", "At Au2 the isomer shift comes out as +1.77 mm/s.", "By Löwdin's projections in the DFT code, Au1's d orbitals hold 9.69 electrons, and dxy + dx²−y² − (dxz + dyz)/2 − dz² is +0.20, with z along the axis of Vzz; Au2's d orbitals hold 9.72 electrons, and dxy + dx²−y² − (dxz + dyz)/2 − dz² is +0.18, with z along the axis of Vzz. These counts move charge from anions to cations, so they compare only between sites with like neighbours, and to about 0.03 electron. A positive imbalance makes Vzz more positive, but uneven p orbitals, which aren't counted, often outweigh it.", "The isomer shift is against a source in Pt, from the density at the nucleus by a straight line that is fitted to the measured shifts of 12 sites. It misses those by nearly a fifth of their range, so the shift isn't given as a value.", "The remaining notes are on the crystal's structure and ground state.", "At its size, the gap in r²SCAN+rVV10 is typically 20 to 40% too narrow, by our tests, and can be under half the real one."]}, "run_times": {"this_property": ["r²SCAN+rVV10 single point with electric field gradients (8 atoms, 192 k-points): 15 s on 4 vCPUs (Intel Xeon).", "r²SCAN+rVV10 single point (8 atoms, 192 k-points): 39 s on 4 vCPUs (AMD EPYC).", "Together these used 3.6 vCPU-minutes."]}}